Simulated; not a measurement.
{"formula": "Mg2Rh5Si2As", "space_group": "P4/mbm", "property": "plasma frequency and Fermi velocity", "method": {"name": "r²SCAN", "program": "The DFT code and BoltzTraP2 26.3.1", "known_error": "In our tests on 28 metals, its plasma frequencies missed the measured ones by 13% in the median and were mostly too high, most of all in the magnets Fe and FeSn, at 1.7 and 2.6 times the measured."}, "notes": ["BoltzTraP2 interpolated the bands from 504 irreducible k-points. The sums over the Fermi surface are at 300 K, without spin–orbit coupling. The plasma frequency is Drude's, unscreened. All electrons are taken to have one mean free path λ, which isn't calculated. Correlations that make electrons heavier are left out."], "structure": {"cell": {"a": 9.373, "c": 3.344}, "sites": [["Mg", "4g", 0.1705, 0.6705, 0], ["Rh", "2c", 0, 0.5, 0.5], ["Rh", "8j", 0.075, 0.2047, 0.5], ["Si", "4g", 0.3712, 0.8712, 0], ["As", "2a", 0, 0, 0]], "relaxed_in": "r²SCAN", "starting_structure": "a calculated one from the Alexandria database"}, "values": {"plasma_frequency_eV": 3.31, "rms_fermi_velocity_1e5_m_per_s": 5.55, "resistivity_times_mean_free_path_1e-16_ohm_m2": 26.4, "lowest_plasma_frequency_eV": 2.2, "highest_plasma_frequency_eV": 4.83, "resistivity_times_mean_free_path_along_best_axis_1e-16_ohm_m2": 12.9, "resistivity_times_mean_free_path_along_worst_axis_1e-16_ohm_m2": 55.8}, "ground_state": {"method": "r²SCAN", "program": "dft", "energy_above_hull_meV_per_atom": 82, "magnetic_order": "none"}, "notes_on_the_results": {"notes": ["The plasma frequency is 2.20 eV in the ab plane and 4.83 along c, with a root mean square of 3.31. On their own k-mesh, these sums have 0.20 states per eV and atom at the Fermi level.", "The resistivity times λ is 55.8 × 10⁻¹⁶ Ω m² in the ab plane and 12.9 along c, with a harmonic mean of 26.4."]}, "run_times": {"this_property": ["r²SCAN single point with band energies, 7 runs (20 atoms, 144 k-points): from 16 s (bands at 40 k-points) to 62 s (bands at 320 k-points) on 16 vCPUs, summing to 3.8 min.", "BoltzTraP2, band interpolation and Boltzmann transport, 4 runs (20 atoms, 9 bands): from 4 s (40 irreducible k-points) to 6 s (504 irreducible k-points) on 4 vCPUs (AMD EPYC), summing to 18 s.", "Together these used 61 vCPU-minutes."]}}